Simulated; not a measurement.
{"what": "The least recoil energy that knocks SiF off a surface, as in sputtering and in the ion step of plasma atomic layer etching", "surface": "β-Si₃N₄(0001) with 6.0 NH₂ and 6.0 NH per nm², then modified (NH₂ replaced by F: 1 in the cell, or 0.7 per nm²)", "kick": "It's given to the group SiF, led by its Si, along the outward normal. All its atoms get the same velocity, whereas a real collision usually hits one. Of a recoil of the Si alone, only 60% would be the motion of the group as a whole, so its threshold could be quite different.", "series": "Other records change the material, its ending, the modifier, its coverage, the kicked atoms or the angle.", "method": "Born–Oppenheimer molecular dynamics in plane-wave PAW DFT, with r²SCAN in VASP, a cutoff of 400 eV and no dipole correction. It has Γ alone, Gaussian smearing of 0.08 eV, whose free energy it follows, and the PAW files F, H, N and Si.", "search": "The kicked atoms are given one common velocity, and the rest start still, at 0 K. Velocity Verlet moves them on VASP's forces, with no thermostat and a time step that keeps each move under about 0.1 Å. As bonds stretch, the electrons are solved again from spin-polarised starts, and a lower state is taken. A trial near the threshold then goes back to about where that state became the lower. The energy that it still gains is added to the outward motion of the kicked atoms and their ligands. A trial ends once the leading atom has turned back, or has come clear, with whatever it carries, by 2.5 Å more than the covalent radii's sum and at least 4 Å, or by 0.8 Å less once it's over the whole slab and pulled by under 0.2 eV/Å. One that does neither in 1.6 ps or 700 steps, or that nears the slab's next image, counts as not leaving. One that is clear counts as leaving if it has energy to spare. That is its kinetic energy along the normal, less the binding that remains and the numerical drift of the total energy, of which a hot molecule, or one with atoms that weren't kicked, is charged only its rise's share. The binding comes from the slab and the fragment calculated apart, each neutral and as it stands. Kicks are tried until one that takes it off and one that doesn't lie within 6%. That assumes that a stronger kick never does less, which can fail where the atom runs into others or can take them with it. Where that seemed likely, a weaker kick was tried too.", "limits": "This is one site and one direction, and counts only the first flight. What leaves is taken to be neutral, and the electrons stay in their lowest state that was found. Their total spin is free to change, which a real flight may be too quick for, and would then cost more. There are no vibrations, which would spread the threshold, and no spin–orbit coupling, which would lower it for a heavy open-shell atom. It isn't the ion energy at which sputtering begins, since an ion passes on only part of its energy, and that has to be turned outwards.", "check_against_measurements": "Three thresholds in r²SCAN were checked against electron-beam damage. A threshold's largest part is the energy to free an atom, which was checked by 24 elements' cohesive energies, without zero-point or spin–orbit terms. In r²SCAN those are a mean of 0.36 eV (6%) off, and the differences between elements 0.51 eV (25%), of which 94% have the right sign. The three thresholds meet the marks that were set beforehand, and those differences miss theirs, of 20%. Neither check has a surface of this sort, so it's unchecked.", "slab": "FH₄₃N₆₈Si₄₅, over 150 Å². The slab was cut from the bulk crystal, with five atomic planes. Its lowest layers are held at the bulk's places, and their cut bonds are capped with H. Its top was annealed with the learned potential PET-MAD-S 1.6, and r²SCAN+rVV10 then chose among several forms. Of the surface before its modification: The crystal's own narrow channels run straight through the slab, to its held back. The modified layer is the lowest, in r²SCAN+rVV10 in our DFT code, of those that learned potentials proposed after 4,186 trial structures. A plasma leaves a layer that is less ordered, and often thicker. Its lattice is r²SCAN+rVV10's, from our DFT code. Its free atoms were relaxed in r²SCAN in VASP, to a largest force of 0.04 eV/Å.", "threshold_in_r²SCAN": {"eV": 21.2, "between_eV": [20.67, 21.81], "found": "as the middle of those two kicks, to within 2.7%", "the_Si_leaves_just_above_it_as": "SiF", "ratio_to_the_frozen_removal_energy": 1.61}, "doubts": ["Some of these results are doubtful; see the notes after them."], "the_kicked_atoms": {"about": "In r²SCAN, before the kick. Bonds are judged by distance, up to 1.25 times the covalent radii's sum, but none is counted between a compound's cations, and only one for an H on a non-metal. Bader's charges scatter by about 0.1 e between like atoms.", "kicked_mass_Da": 47.1, "depth_of_the_Si_under_the_highest_atom_Å": 2.32, "bonds_to_the_rest_Å": {"Si–N": [1.7, 1.71, 1.72]}, "bonds_within_the_group_Å": {"Si–F": [1.61]}, "Bader_charges_e": {"the_kicked_Si": 3.12, "the_whole_group": 2.25, "mean_of_the_atoms_that_hold_it": {"N": -2.2}}, "the_slab's_gap_on_these_k_points_eV": 4.17}, "frozen_removal_energy": {"about": "The energy to take the kicked atoms far away with every atom frozen, theirs and the slab's, as single points on the r²SCAN structure. The slab and the free atoms are each neutral, and each the lowest that a few starting spins led to. The other methods start from r²SCAN's electronic states, and only rVV10 has long-range dispersion. Nothing relaxes, so it's more than a desorption energy.", "eV": {"r²SCAN": 13.16, "r²SCAN+rVV10": 13.41, "PBEsol": 13.34, "RPBE": 11.81, "HSE06": 13.31}, "the_methods": "agree that it costs energy", "spread_eV": 1.6, "spread_%_of_r²SCAN's": 12.2, "moments_in_r²SCAN_μB": {"free SiF": 1, "the slab that is left": 3.0}}, "trials_in_r²SCAN": [{"kick_eV": 18.73, "outcome": "the Si turned back", "after_fs": 101, "steps_calculated": 77, "highest_rise_of_the_group's_centre_Å": 2.81, "gained_by_changes_of_spin_state_eV": 0.03, "drift_of_the_total_energy_%_of_the_kick": 0.8}, {"kick_eV": 20.67, "outcome": "the Si turned back", "kicked_atoms_that_tore_off_the_Si": ["F"], "others_that_flew_clear_and_were_taken_out": ["F, with 0.35 eV along the normal"], "after_fs": 105, "steps_calculated": 84, "highest_rise_of_the_group's_centre_Å": 3.43, "gained_by_changes_of_spin_state_eV": 0.01, "drift_of_the_total_energy_%_of_the_kick": 0.2}, {"kick_eV": 21.81, "outcome": "SiF leaves", "after_fs": 162, "steps_calculated": 124, "highest_rise_of_the_group's_centre_Å": 5.23, "kinetic_energy_along_the_normal_eV": 0.48, "binding_that_remains_eV": 0.05, "spare_eV": 0.31, "gained_by_changes_of_spin_state_eV": 0.02, "drift_of_the_total_energy_%_of_the_kick": 1.2}, {"kick_eV": 23.41, "outcome": "SiF leaves", "after_fs": 85, "steps_calculated": 80, "highest_rise_of_the_group's_centre_Å": 4.76, "kinetic_energy_along_the_normal_eV": 3.56, "binding_that_remains_eV": 0.18, "spare_eV": 3.29, "gained_by_changes_of_spin_state_eV": 0.04, "drift_of_the_total_energy_%_of_the_kick": 0.7}], "the_slowest_flight_that_left": {"about": "In r²SCAN, after the kick of 21.81 eV. The rise, the kinetic energy and the pull are along the normal, for the centre of mass of the kicked atoms with any ligands that hung on them, less any that have broken away. Their moment is that within the PAW spheres, which hold only part of it.", "columns": ["fs", "rise_Å", "kinetic_energy_eV", "the_cell's_potential_energy_eV", "pull_back_eV_per_Å", "moment_μB"], "rows": [[5.73, 0.53, 19.32, 2.4, 7.72, 0.0], [11.62, 1.02, 14.94, 6.07, 9.47, 0.0], [18.99, 1.55, 10.32, 9.63, 7.23, 0.2], [27.11, 2.03, 7.41, 11.91, 5.11, 0.3], [37.54, 2.56, 5.25, 13.83, 3.17, 0.05], [47.81, 3.0, 3.89, 14.84, 3.22, 0.01], [62.81, 3.53, 2.24, 16.65, 2.98, 0.01], [82.31, 4.01, 0.98, 16.09, 1.67, 0.13], [110.78, 4.5, 0.57, 16.51, 0.4, 0.3], [145.65, 5.0, 0.48, 16.47, -0.01, 0.28]], "hardest_pull_eV_per_Å": 9.47, "at_a_rise_of_Å": 1.02, "as_SiF_comes_clear": {"angle_from_the_normal_deg": 62, "kinetic_energy_of_its_sideways_motion_eV": 1.71, "kinetic_energy_of_its_rotation_and_vibration_eV": 0.65, "kinetic_energy_of_the_slab_eV": 2.61, "largest_move_of_an_atom_of_the_slab_Å": 1.38}}, "tests_of_the_method": {"The frozen removal energy in r²SCAN on a shifted 2×2 mesh": {"eV": 13.16, "difference_eV": 0.0, "difference_%": 0.0}, "The frozen removal energy in r²SCAN with harder or semicore PAW files at 600 eV": {"eV": 13.18, "difference_eV": 0.02, "difference_%": 0.1}}, "structure": {"about": "In Å, with atoms counted from 0.", "cell": [[13.158, 0.0, 0.0], [-6.579, 11.395, 0.0], [0.0, 0.0, 23.3]], "symbols": ["Si", "Si", "Si", "Si", "Si", "Si", "Si", "Si", "Si", "N", "N", "N", "N", "N", "N", "N", "N", "N", "N", "N", "N", "Si", "Si", "Si", "Si", "Si", "Si", "Si", "Si", "Si", "N", "N", "N", "N", "N", "N", "N", "N", "N", "N", "N", "N", "H", "H", "H", "H", "H", "H", "H", "H", "H", "H", "H", "H", "H", "H", "H", "H", "H", "H", "Si", "Si", "Si", "Si", "Si", "Si", "Si", "Si", "Si", "N", "N", "N", "N", "N", "N", "N", "N", "N", "N", "N", "N", "Si", "Si", "Si", "Si", "Si", "Si", "Si", "Si", "Si", "N", "N", "N", "N", "N", "N", "N", "N", "N", "N", "N", "N", "Si", "Si", "Si", "Si", "Si", "Si", "Si", "Si", "Si", "N", "N", "N", "N", "N", "N", "N", "N", "N", "N", "N", "N", "H", "H", "H", "H", "H", "H", "H", "H", "H", "N", "N", "H", "H", "H", "H", "N", "N", "H", "H", "H", "N", "N", "N", "H", "H", "H", "H", "H", "H", "H", "N", "H", "H", "F"], "positions": [[1.52, 2.207, 3.197], [1.52, 9.804, 3.197], [8.099, 6.006, 3.197], [3.908, 4.011, 3.197], [10.487, 0.212, 3.197], [-2.672, 7.809, 3.197], [1.152, 5.177, 3.197], [7.731, 1.378, 3.197], [7.731, 8.975, 3.197], [2.193, 3.798, 3.197], [8.772, 0.0, 3.197], [-4.386, 7.597, 3.197], [-0.203, 9.989, 3.197], [6.376, 6.19, 3.197], [-0.203, 2.392, 3.197], [4.609, 2.426, 3.197], [4.609, 10.023, 3.197], [-1.97, 6.225, 3.197], [-4.406, 10.375, 3.197], [2.173, 6.577, 3.197], [8.752, 2.779, 3.197], [5.059, 1.591, 4.649], [5.059, 9.188, 4.649], [-1.52, 5.39, 4.649], [-3.908, 11.183, 4.649], [2.672, 7.384, 4.649], [9.251, 3.586, 4.649], [-1.152, 10.017, 4.649], [5.427, 6.218, 4.649], [-1.152, 2.42, 4.649], [4.386, 0.0, 4.649], [4.386, 7.597, 4.649], [-2.193, 3.798, 4.649], [0.203, 5.205, 4.649], [6.782, 1.406, 4.649], [6.782, 9.003, 4.649], [1.97, 1.372, 4.649], [1.97, 8.969, 4.649], [8.549, 5.171, 4.649], [4.406, 4.818, 4.649], [10.985, 1.02, 4.649], [-2.173, 8.617, 4.649], [4.546, 1.866, 2.36], [4.546, 9.463, 2.36], [-2.033, 5.664, 2.36], [-3.89, 10.602, 2.359], [2.69, 6.803, 2.359], [9.268, 3.005, 2.359], [-0.657, 10.323, 2.36], [5.922, 6.525, 2.36], [-0.657, 2.727, 2.36], [1.971, 1.461, 2.0], [1.971, 9.058, 2.0], [8.55, 5.26, 2.0], [4.328, 4.775, 2.0], [10.907, 0.976, 2.0], [-2.251, 8.573, 2.0], [0.28, 5.159, 2.0], [6.859, 1.361, 2.0], [6.859, 8.958, 2.0], [1.504, 2.209, 6.103], [1.506, 9.804, 6.103], [8.086, 6.014, 6.089], [3.915, 3.997, 6.103], [10.493, 0.199, 6.103], [-2.664, 7.799, 6.102], [1.16, 5.19, 6.103], [7.738, 1.387, 6.103], [7.737, 8.992, 6.102], [2.193, 3.799, 6.131], [8.773, -0.002, 6.127], [-4.386, 7.603, 6.124], [-0.22, 9.983, 6.095], [6.36, 6.188, 6.098], [-0.221, 2.392, 6.096], [4.619, 2.413, 6.095], [4.619, 10.009, 6.095], [-1.96, 6.213, 6.096], [-4.4, 10.393, 6.096], [2.181, 6.593, 6.096], [8.755, 2.794, 6.095], [5.077, 1.585, 7.556], [5.074, 9.186, 7.56], [-1.505, 5.382, 7.555], [-3.912, 11.202, 7.558], [2.67, 7.401, 7.56], [9.242, 3.6, 7.556], [-1.162, 10.004, 7.559], [5.417, 6.2, 7.563], [-1.167, 2.407, 7.559], [4.385, -0.002, 7.649], [4.392, 7.594, 7.659], [-2.196, 3.799, 7.652], [0.215, 5.218, 7.557], [6.794, 1.408, 7.553], [6.795, 9.016, 7.556], [1.952, 1.379, 7.557], [1.955, 8.974, 7.557], [8.549, 5.187, 7.536], [4.412, 4.798, 7.559], [10.986, 1.005, 7.555], [-2.168, 8.597, 7.559], [1.536, 2.208, 9.023], [1.54, 9.809, 9.021], [8.119, 6.031, 8.967], [3.898, 4.022, 9.024], [10.472, 0.238, 9.026], [-2.682, 7.828, 9.024], [1.145, 5.162, 9.02], [7.717, 1.371, 9.024], [7.719, 8.968, 9.021], [2.191, 3.798, 9.183], [8.768, 0.006, 9.179], [-4.388, 7.601, 9.166], [-0.158, 10.009, 8.941], [6.43, 6.195, 8.952], [-0.158, 2.413, 8.936], [4.566, 2.452, 8.935], [4.564, 10.06, 8.935], [-2.022, 6.252, 8.935], [-4.411, 10.328, 8.94], [2.172, 6.525, 8.938], [8.713, 2.749, 8.929], [4.17, 1.817, 9.631], [4.155, 9.427, 9.627], [-2.297, 5.621, 9.683], [-3.658, 10.29, 9.63], [2.929, 6.481, 9.625], [9.347, 2.859, 9.718], [-0.493, 10.696, 9.622], [6.099, 6.888, 9.629], [-0.519, 3.06, 9.639], [2.092, 1.381, 10.432], [2.103, 8.981, 10.427], [2.055, 1.925, 11.286], [2.053, 9.521, 11.284], [1.774, 0.431, 10.581], [1.793, 8.027, 10.568], [4.334, 4.92, 10.432], [-2.251, 8.715, 10.436], [-2.695, 8.401, 11.292], [3.88, 4.61, 11.283], [-1.274, 8.942, 10.575], [0.152, 5.109, 10.436], [6.72, 1.285, 10.432], [6.724, 8.875, 10.425], [0.654, 4.842, 11.276], [7.235, 1.066, 11.278], [7.203, 8.601, 11.276], [-0.442, 5.909, 10.614], [6.09, 2.063, 10.588], [6.056, 9.618, 10.588], [5.319, 5.102, 10.586], [10.919, 1.119, 10.439], [11.903, 1.285, 10.606], [10.441, 0.832, 11.285], [8.607, 5.207, 10.264]], "held_atoms": [0, 1, 2, 3, 4, 5, 6, 7, 8, 9, 10, 11, 12, 13, 14, 15, 16, 17, 18, 19, 20, 21, 22, 23, 24, 25, 26, 27, 28, 29, 30, 31, 32, 33, 34, 35, 36, 37, 38, 39, 40, 41, 42, 43, 44, 45, 46, 47, 48, 49, 50, 51, 52, 53, 54, 55, 56, 57, 58, 59], "kicked_atoms": [104, 156], "direction_of_the_kick": [0, 0, 1], "moves_of_over_0.2_Å_by_the_end_of_the_trial_at_21.81_eV": {"Si 83": [-0.05, -0.17, -0.16], "Si 84": [0.08, 0.17, -0.1], "N 101": [0.21, -0.06, -0.09], "Si 104": [-0.05, 2.52, 5.25], "Si 110": [-0.06, 0.25, -0.1], "N 113": [0.18, 0.63, -0.25], "N 115": [0.28, -0.5, -0.12], "N 119": [-0.27, -0.17, -0.29], "N 120": [-0.08, 0.3, -0.1], "H 123": [0.42, -0.01, -0.01], "H 126": [-0.46, 0.61, 0.11], "H 127": [-0.01, -0.2, -0.01], "H 130": [1.23, -0.51, -0.35], "N 132": [-0.14, 0.19, 0.16], "H 134": [0.2, 0.32, -0.01], "H 136": [-0.31, 0.36, 0.44], "N 138": [0.21, -0.12, -0.1], "N 139": [0.47, -0.78, -0.01], "H 140": [0.51, 0.04, -0.08], "H 141": [0.69, -0.12, 0.01], "H 142": [0.43, -0.63, -0.3], "N 145": [0.12, 0.3, -0.02], "H 150": [0.3, 0.21, 0.06], "H 152": [0.09, 0.17, -0.56], "F 156": [-1.65, 4.46, 5.21]}}, "notes_on_the_results": {"doubts": ["A kick of 20.67 eV already tears F off the Si, which stays. So the kick that the Si needs doesn't show how strongly it's held."]}, "run_times": ["r²SCAN relaxation in VASP (157 atoms): 381 s on 32 vCPUs (AMD EPYC).", "single point in VASP (r²SCAN), 8 runs (155 to 157 atoms): 116 to 1,593 s each on 32 vCPUs (AMD EPYC, Intel Xeon).", "single points of a free atom or molecule in VASP, in several spin states (r²SCAN), 4 runs (2 atoms): 49 to 130 s each on 16 vCPUs (Intel Xeon).", "a leg of a r²SCAN trajectory in VASP, 13 runs (157 atoms): 1,372 to 4,944 s each on 32 vCPUs (AMD EPYC, Intel Xeon).", "single points in VASP (r²SCAN, r²SCAN+rVV10, PBEsol, RPBE), 2 runs (155 to 157 atoms): 116 to 365 s each on 32 vCPUs (AMD EPYC).", "single points of a free atom or molecule in VASP, in several spin states (r²SCAN, r²SCAN+rVV10, PBEsol, RPBE) (2 atoms): 52 s on 16 vCPUs (AMD EPYC).", "r²SCAN single point in VASP, with Bader's charges by critic2 (157 atoms): 89 s on 32 vCPUs (AMD EPYC).", "single points in VASP (r²SCAN, HSE06), 2 runs (155 to 157 atoms): 474 to 1,305 s each on 32 vCPUs (AMD EPYC).", "single points of a free atom or molecule in VASP, in several spin states (r²SCAN, HSE06) (2 atoms): 55 s on 16 vCPUs (AMD EPYC)."]}